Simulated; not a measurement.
{"formula": "Cs2TiSeS2", "space_group": "Cmcm", "property": "spin–orbit splittings at the band edges", "method": {"name": "r²SCAN with spin–orbit coupling", "program": "dft", "known_error": "In our tests on 11 semiconductors with no atom heavier than tellurium, r²SCAN's split-off energies were typically 5% under the measured ones (in Carrier and Wei, arXiv:cond-mat/0403409), while its gaps are usually too narrow, and its spin splittings have had only one test against measurement (Sakano et al., arXiv:1205.3005)."}, "notes": ["The bands, and so the gap, were made self-consistent with spin–orbit coupling, with no atom moved.", "The crystal has an inversion, which with time reversal keeps every level twofold, so no band's spins are split.", "Coordinates of k are in the reciprocal axes of the conventional cell.", "The remaining notes are on the crystal's structure and ground state.", "The gap in r²SCAN+rVV10 is typically 20 to 30% too narrow, by our tests."], "structure": {"cell": {"a": 12.426, "b": 9.303, "c": 6.543}, "sites": [["Cs", "8g", 0.1586, 0.1685, 0.25], ["Ti", "4c", 0, 0.5739, 0.25], ["Se", "4c", 0, 0.8284, 0.25], ["S", "8e", 0.3708, 0, 0]], "relaxed_in": "r²SCAN+rVV10", "starting_structure": "a guess, made by putting other elements into another crystal's structure, and relaxing or resizing it with learned potentials"}, "values": {"r²SCAN_gap_without_the_coupling_eV": 1.52, "r²SCAN_gap_with_the_coupling_eV": 1.52, "valence_top_at": "zone-boundary point k = (1, 0, 0)", "conduction_bottom_at": "zone-boundary point k = (1, 0, 0)", "valence_spin_splitting_meV": 0, "valence_spin_splitting_coefficient_α_eV_Å": 0, "conduction_spin_splitting_meV": 0, "conduction_spin_splitting_coefficient_α_eV_Å": 0}, "ground_state": {"method": "r²SCAN+rVV10", "program": "dft", "energy_above_hull_meV_per_atom": 0, "magnetic_order": "none"}, "notes_on_the_results": {"notes": ["Without the coupling, neither edge is a threefold level that lies clear of the other bands, so no split-off energy is given."]}, "run_times": {"this_property": ["r²SCAN single point, 2 runs (12 atoms): 9 s (24 k-points) and 21 s (96 k-points) on 4 vCPUs (Intel Xeon).", "r²SCAN single point with band energies (12 atoms, 24 k-points, bands at 51 k-points): 5 s on 16 vCPUs (AMD EPYC).", "r²SCAN single point with band energies (12 atoms, 24 k-points, bands at 8 k-points): 12 s on 4 vCPUs (Intel Xeon).", "r²SCAN+SOC single point with band energies (12 atoms, 24 k-points, with a search for the band edges over many further k-points): 18 s on 16 vCPUs (Intel Xeon).", "Together these used 8.9 vCPU-minutes."]}}